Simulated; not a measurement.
{"property": "capture of carriers at a defect's level", "host": "β-Ga₂O₃", "formula": "Ga2O3", "space_group": "C2/m", "defect": "Te on a site of O", "symbol": "Te_O", "level": "(+1/0)", "lies_on": "site 1 of O's 3 kinds (3 Ga at a mean 1.91 Å in the crystal)", "series": ["Capture at the levels of Te_O in β-Ga₂O₃", "Capture at the (+1/0) level of Te_O in β-Ga₂O₃, alone and with a neighbouring defect", "Capture at the (+1/0) level of defects on a site of O in β-Ga₂O₃", "Capture at the (+1/0) level of Te on an anion's site, in several hosts"], "method": "Every value is calculated by DFT, and not measured, in our plane-wave PAW DFT code. Each is under its method's name: the screened hybrid HSE06; DD-r²SCAN, which is r²SCAN with a share of 1/ε∞ = 0.265 of unscreened exact exchange; the middle-range hybrid HISS; or plain r²SCAN, whose gap is too narrow. The cell has 170 sites, on r²SCAN's lattice, with one mean-value k-point and smooth cutoffs centred on 510 eV (HSE06 and HISS) and 540 eV (DD-r²SCAN and r²SCAN). Each charge's start came from a search of many sites, shapes and spins in r²SCAN and HSE06. HSE06 relaxed those starts. To find two states that a downhill path joins, one charge's structure is then given the other charge and relaxed. Each method relaxed both states at those spins, and followed each along the line through the minima, with closed shells kept unpolarised. Lower electronic states were searched for at both minima's structures, and not at the other points. The points take a looser SCF tolerance than the default, which moved a test's energy by under 0.2 meV. Where the carrier leaves its orbital on the defect, the difference of the two curves is extended as a straight line. Levels have Kumagai and Oba's correction (Phys. Rev. B 89, 195205), and count from that method's own band edges. The ions beyond the cell are added, as a second vibration that a point charge displaces, to the relaxation energies, Huang–Rhys factors, light, barriers and cross-sections. Cross-sections follow Alkauskas, Yan and Van de Walle (Phys. Rev. B 90, 075202), on each method's anharmonic curves. All take HSE06's electron–phonon coupling with the bands within 26 meV of the edge, uncorrected for the cell's charge, and a point charge's Sommerfeld factor at HSE06's harmonic mean mass. That analysis is by our own code. There is no spin–orbit coupling, dispersion term, vibrational entropy or narrowing of the gap by vibrations.", "lab_check": {"result": "This kind missed most of the marks that were set before it was compared with measurements. Only its levels passed. The figures are HSE06's, mostly for Si, Ge and GaN, and no gate oxide or silicon nitride was checked.", "levels": "Passed in HSE06 and DD-r²SCAN, and missed in the other two. 55 of 57 were found, and missed by 0.13 eV on average (10% of the gap), and by up to 0.67. DD-r²SCAN's missed by 0.13, HISS's by 0.18 and r²SCAN's by 0.28. Differences within a host missed by 0.14 eV, which is 90% of their mean size, though those over 0.2 eV had the right sign in 93% of pairs. The only three in oxides (Ga₂O₃ and ZnO) were all about 0.4 eV too shallow (34 to 71% of their depth). HSE06's gaps of GaN and AlN are 8% too narrow, and the other hybrids' 5 to 16% too wide. Oxides' gaps may be further off.", "relaxation_energies": "Missed. 20 were too large by 0.17 eV on average (53% of the measured mean), as an offset and not a factor, and the other hybrids' were larger still. In GaN about 0.07 eV of that comes from how the measured ones are defined. Changes within a host were good to 28%, and those over 0.1 eV had the right sign in 96% of pairs. Ten phonon energies were 37% too low, largely as they leave out the ions beyond the cell.", "light": "Missed. All 16 energies were too low, by 0.45 eV on average (17%; DD-r²SCAN's missed by 12% and HISS's by 11%) and by up to 1.3 in ZnO, though changes over 0.2 eV within a host all had the right sign. Ten widths in GaN were within 11% on average, but their order was unreliable.", "cross_sections": "Missed badly. 30 of 44 got a value. The 16 that release under three times their relaxation energy were off by a median factor of 10, and by up to 10⁵. The other 14 were off by a median factor of about 6,000, and by up to 10¹⁰ or more, nearly all too low, as were all 7 at attractive centres.", "barriers": "Missed. The cross-sections' own had a value for only 11, which missed by 0.02 eV on average, or as much as their size. Of the 16 classical barriers on the curves, 8 were under 0.1 eV, and the rest were 0.12 to 2.3 eV. So a high barrier or a small cross-section here doesn't show that the real capture is slow."}, "known_error": "A random sample, of 69 levels of 25 defects, was repeated in HSE06 in a cell about twice as large, at one k-point. In gaps over 2 eV the levels moved by 0.3% of the gap on average, the relaxation energies by 1.5% of their mean and the barriers by 5% of theirs. In narrower gaps those were 1.3%, 7% and 27%, the last mostly in a few cases. Cross-sections typically moved under twofold, but at worst by over 10⁵ (in Ge). By the later, fuller set of those repeats, about one in nine distances between the minima, and one in seven Huang–Rhys factors, moved by 10% or more. Searching 26 crossings in all coordinates changed their barriers by about 20% of their mean, and lowered 5 by over 0.1 eV. In a small cell, VASP's HSE06 repeated 172 sums of the two relaxation energies to 0.3% of their mean in the wider gaps, and to 0.5% in the narrower. In one more it ended in another electronic state, and was 55% higher. A barrier that rests on an extended curve is rough. Searching 47 defects again, with three times the random moves, found a state that was over 0.1 eV lower at 5 of their 154 stable charges (3%), all in oxides.", "definitions": "Q is the mass-weighted distance along the straight line from the higher charge's minimum (x = 0) to the lower's (x = 1). A charge's relaxation energy is its energy at the other's structure above its own minimum. Its phonon energy is from the cell's curvature along Q about that minimum, and its Huang–Rhys factor counts the phonons in its relaxation. A barrier on the curves is the least classical energy at which the two states meet, with the carrier at its band's edge. Tunnelling or a crossing off the line can make a real activation energy far lower, and a repulsive centre's field adds to it. Marcus's is (released − λ)²/4λ, for the mean relaxation energy λ, where the two are within twofold. A capture is inverted if it releases more than the final charge's relaxation energy. Light's energies are vertical ones, between the level and that band's edge. They're given where they lie in the gap and both charges keep the carrier on the defect, and don't show that it glows. A width is at half height, for a Gaussian. It takes one vibration along the line for all those in the cell, and so is narrower than they would give wherever soft and stiff ones both take part. A cross-section is for direct capture by many phonons alone, into one final structure, and is the coefficient over √(3kT/m), with the density-of-states mass. It leaves out capture through excited or hydrogen-like states, other vibrations, Auger capture and light, so a real one can be far larger. The carrier is taken to be in its band, though many oxides trap holes by themselves. A host's atom between the sites, with an empty site beside it, has sometimes just swung aside by about 1 Å, with its bonds whole. A small v is a vacancy.", "notes_with_values_in_HSE06_unless_they_name_another_method": ["In this host HSE06 traps a hole with no defect, about 0.24 eV from its band's edge. So a defect binds one only by as much as its level is deeper than that."], "band_gap_eV": {"HSE06": 4.21, "DD-r²SCAN": 5.54, "HISS": 5.39, "r²SCAN": 3.02}, "level_above_valence_band_eV": {"HSE06": 2.09, "DD-r²SCAN": 2.76, "HISS": 2.63, "r²SCAN": 1.37}, "distance_between_the_minima_u½Å": {"HSE06": 3.81, "DD-r²SCAN": 3.83, "HISS": 3.65, "r²SCAN": 3.78}, "longest_move_of_an_atom_Å": {"HSE06": 0.27, "DD-r²SCAN": 0.27, "HISS": 0.25, "r²SCAN": 0.27}, "part_of_each_relaxation_energy_from_ions_beyond_the_cell_eV": 0.3, "states": [{"charge": 1, "net_spin_μB": 1, "structure_in_HSE06": "One Te lies 0.52 Å from a 3-fold site of O, with 4 Ga at 2.51 to 3.12 Å and 8 O at 2.74 to 3.09 Å. Of the host's other atoms, these have drawn together: Ga–Ga from 3.61 to 2.87 Å. Only an atom's twelve nearest neighbours are counted, and others may be as near as the last.", "relaxation_energy_eV": {"HSE06": 0.96, "DD-r²SCAN": 1.01, "HISS": 1.04, "r²SCAN": 0.87}, "phonon_energy_meV": {"HSE06": 20, "DD-r²SCAN": 20, "HISS": 22, "r²SCAN": 19}, "Huang_Rhys_factor": {"HSE06": 37.0, "DD-r²SCAN": 39.0, "HISS": 38.0, "r²SCAN": 35.0}}, {"charge": 0, "net_spin_μB": 0, "structure_in_HSE06": "One Te lies 0.54 Å from a 3-fold site of O, with 5 Ga at 2.43 to 2.92 Å and 6 O at 2.83 to 3.10 Å.", "relaxation_energy_eV": {"HSE06": 1.06, "DD-r²SCAN": 1.11, "HISS": 1.12, "r²SCAN": 0.99}, "phonon_energy_meV": {"HSE06": 22, "DD-r²SCAN": 22, "HISS": 23, "r²SCAN": 21}, "Huang_Rhys_factor": {"HSE06": 39.0, "DD-r²SCAN": 40.0, "HISS": 39.0, "r²SCAN": 37.0}}], "electron_capture": {"reaction": "Te_O(+1) + e⁻ → Te_O(0)", "centre": "attractive", "energy_released_eV": {"HSE06": 2.12, "DD-r²SCAN": 2.78, "HISS": 2.76, "r²SCAN": 1.65}, "Marcus's_barrier_eV": {"HSE06": 0.3, "DD-r²SCAN": 0.69, "HISS": 0.66, "r²SCAN": 0.14}, "emitted_light_eV": {"HSE06": 1.06, "DD-r²SCAN": 1.67, "HISS": 1.64, "r²SCAN": 0.67}, "its_width_at_0_K_eV": {"HSE06": 0.47, "DD-r²SCAN": 0.48, "HISS": 0.48, "r²SCAN": 0.45}, "absorbed_light_that_frees_the_carrier_eV": {"HSE06": 3.07, "DD-r²SCAN": 3.79, "HISS": 3.8, "r²SCAN": 2.53}, "doubts_on_the_cross_section": "With the coupling at Te_O(+1) instead, HSE06 gives 1.3e-20 cm². An attractive centre often captures much faster through its hydrogen-like states.", "direct_multiphonon_cross_section_at_300_K_cm²": {"HSE06": 1e-17, "DD-r²SCAN": 2.1e-21, "HISS": 3.6e-21, "r²SCAN": 4.6e-16}, "its_range_among_the_hybrids_in_decades": 3.7, "in_HSE06": {"coupling_eV_per_u½Å": 0.0076, "coupling_taken_at": "Te_O(0)", "Sommerfeld_factor_at_300_K": 7.7, "coefficient_at_300_K_cm³_per_s": 2.3e-10, "cross_section_cm²": {"150 K": 2.9e-18, "450 K": 3e-17}, "its_activation_energy_near_300_K_eV": 0.06}}, "hole_capture": {"reaction": "Te_O(0) + h⁺ → Te_O(+1)", "centre": "neutral", "energy_released_eV": {"HSE06": 2.09, "DD-r²SCAN": 2.76, "HISS": 2.63, "r²SCAN": 1.37}, "barrier_rests_on_an_extended_curve_in": "HSE06, DD-r²SCAN and HISS", "barrier_on_the_curves_eV": {"r²SCAN": 0.09}, "Marcus's_barrier_eV": {"HSE06": 0.29, "DD-r²SCAN": 0.68, "HISS": 0.56, "r²SCAN": 0.05}, "emitted_light_eV": {"HSE06": 1.13, "DD-r²SCAN": 1.75, "HISS": 1.59, "r²SCAN": 0.5}, "its_width_at_0_K_eV": {"HSE06": 0.44, "DD-r²SCAN": 0.45, "HISS": 0.46}, "absorbed_light_that_frees_the_carrier_eV": {"HSE06": 3.15, "DD-r²SCAN": 3.87, "HISS": 3.75, "r²SCAN": 2.36}, "direct_multiphonon_cross_section_at_300_K_cm²": {"HSE06": 8e-19, "DD-r²SCAN": 2.5e-23, "HISS": 7.5e-22, "r²SCAN": 8.2e-16}, "its_range_among_the_hybrids_in_decades": 4.5, "in_HSE06": {"coupling_eV_per_u½Å": 0.0097, "coupling_taken_at": "Te_O(+1)", "Sommerfeld_factor_at_300_K": 1.0, "coefficient_at_300_K_cm³_per_s": 4.8e-12, "cross_section_cm²": {"150 K": 1.8e-19, "450 K": 3.4e-18}, "its_activation_energy_near_300_K_eV": 0.08}}, "agreement_between_methods": {"the_level_lies": {"in the gap's lower half": "HSE06, DD-r²SCAN, HISS and r²SCAN"}, "the_lower_barrier_on_the_curves_is": {"the electron's": "HSE06, DD-r²SCAN and HISS", "neither, within 0.05 eV or both too high": "r²SCAN"}, "the_electron's_capture_is": {"inverted": "HSE06, DD-r²SCAN, HISS and r²SCAN"}, "the_hole's_capture_is": {"inverted": "HSE06, DD-r²SCAN, HISS and r²SCAN"}, "range_of_λ_among_the_hybrids_as_percent_of_its_mean": 7}, "atoms_in_HSE06": {"orbital_that_takes_the_carrier": "By Löwdin's projections at x = 0.5 and one k-point, which can make like atoms differ, it has 54% on Te1 (mostly p), 9% on O1 (mostly p) and 8% on O2 (mostly p), and 2% on the half of the atoms that is furthest from the defect.", "bonds_and_near_distances_that_change_most_Å_from_+1_to_0": ["Ga5–Te1 3.128 → 2.916", "Te1–Ga4 3.117 → 2.907", "Ga3–O4 2.059 → 2.138", "Ga1–Te1 2.509 → 2.433", "O1–Ga6 1.963 → 1.893", "Ga2–O3 2.081 → 2.150"], "columns": "atom | place at x = 0, in Å from the defect's middle | move to x = 1, in Å | moments at x = 0 and 1, in μB | Bader charges likewise", "nearest_atoms": ["Te1 | 0.00 0.00 0.00 | 0.13 0.00 0.15 | 0.54 0.00 | -0.22 -0.59", "Ga1 | -1.14 0.00 -2.23 | 0.10 0.00 0.25 | 0.01 0.00 | 1.85 1.77", "Ga2 | -0.78 1.72 1.68 | -0.04 -0.02 -0.01 | 0.02 0.00 | 1.88 1.83", "Ga3 | -0.76 -1.71 1.71 | -0.06 0.02 -0.01 | 0.03 0.00 | 1.88 1.84", "O1 | 2.12 1.50 -0.88 | 0.12 0.07 -0.06 | 0.09 0.00 | -1.32 -1.34", "O2 | 2.13 -1.49 -0.87 | 0.11 -0.06 -0.06 | 0.09 0.00 | -1.32 -1.34", "O3 | 1.21 1.59 2.27 | 0.01 0.02 0.04 | 0.01 0.00 | -1.35 -1.35", "O4 | 1.21 -1.59 2.29 | 0.01 -0.02 0.04 | 0.01 0.00 | -1.35 -1.35", "Ga4 | 2.54 -1.53 0.95 | -0.05 0.02 -0.03 | 0.01 0.00 | 1.96 1.95", "Ga5 | 2.55 1.55 0.94 | -0.05 -0.02 -0.03 | 0.01 0.00 | 1.96 1.95", "Ga6 | 2.39 3.05 -2.05 | 0.03 0.02 -0.02 | 0.01 0.00 | 2.05 2.05"]}, "curves_in_HSE06": {"columns": "x | Q in u½Å | the cell's energy in eV above its own minimum, of Te_O(+1) | of Te_O(0). Brackets mark a point that the curve leaves out, as one charge's electrons are changing their state there or before it, and a dash one that wasn't obtained.", "points": ["-1.89 | -7.20 | 2.613 | (5.218)", "-1.41 | -5.36 | 1.411 | (3.874)", "-0.93 | -3.56 | 0.608 | 2.648", "-0.46 | -1.74 | 0.143 | 1.566", "0.00 | 0.00 | 0.000 | 0.763", "0.25 | 0.95 | 0.042 | 0.437", "0.50 | 1.90 | 0.166 | 0.198", "0.75 | 2.86 | 0.373 | 0.050", "1.00 | 3.81 | 0.662 | 0.000", "1.42 | 5.40 | (1.308) | 0.149", "1.84 | 6.99 | – | 0.613", "2.25 | 8.56 | – | 1.412", "2.67 | 10.18 | – | 2.612"]}, "host_crystal": {"primitive_cell_Å": ["0.0000 3.0398 0.0000", "-1.3888 0.0000 5.6410", "6.1283 -1.5199 0.0022"], "supercell_matrix": [[-2, -2, -1], [-4, 1, 0], [1, -1, -2]], "nearest_image_Å": 12.6, "means_over_directions_in_r²SCAN": {"optical_permittivity": 3.78, "static_permittivity": 11.0, "mean_longitudinal_optical_phonon_meV": 80}, "masses_of_one_band_and_valley_in_HSE06": {"electron": {"density_of_states": 0.27, "harmonic_mean": 0.27}, "hole": {"density_of_states": 3.7, "harmonic_mean": 3.6}}}, "notes_on_the_results": {"notes_with_values_in_HSE06_unless_they_name_another_method": ["Te_O(+1) is never the lowest charge (a negative U), by at least 0.11 eV: +2 and 0 are equal at 2.20 eV from the valence band's edge."]}, "run_times": ["HSE06 relaxation and search for lower electronic states in our DFT code, 3 runs (170 atoms): 19 to 29 s each on one H200.", "HSE06 in our DFT code: both charges' relaxations, the points of both curves, and the searches for lower electronic states (170 atoms): 170 s on one H200.", "HSE06 relaxation of the perfect supercell, and band edges in the primitive cell, in our DFT code (170 atoms): 19 s on one H200.", "HSE06 electron–phonon couplings with the band edges in our DFT code (170 atoms): 140 s on one H200.", "DD-r²SCAN in our DFT code: both charges' relaxations, the points of both curves, and the searches for lower electronic states (170 atoms): 231 s on one H200.", "DD-r²SCAN relaxation of the perfect supercell, and band edges in the primitive cell, in our DFT code (170 atoms): 17 s on one H200.", "HISS in our DFT code: both charges' relaxations, the points of both curves, and the searches for lower electronic states (170 atoms): 234 s on one H200.", "HISS relaxation of the perfect supercell, and band edges in the primitive cell, in our DFT code (170 atoms): 51 s on one H200.", "r²SCAN in our DFT code: both charges' relaxations, the points of both curves, and the searches for lower electronic states (170 atoms): 563 s on 32 vCPUs (AMD EPYC).", "r²SCAN relaxation of the perfect supercell, and band edges in the primitive cell, in our DFT code (170 atoms): 20 s on 32 vCPUs (AMD EPYC)."]}